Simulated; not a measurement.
{"material": "amorphous SiO₂/largely crystalline HfO₂ with an oxide layer of 75% Tm and 25% C", "family": "dipole layers between amorphous silica and largely crystalline hafnia", "design": {"dopant": "Tm", "codopant": "C", "share": 25}, "added_cations_1e14_per_cm2": {"C": 1.81, "Tm": 5.44}, "method": "Learned potentials made this structure. NEP89 quenched the two films, and PET-MAD relaxed them, and then, with every mass set to 25 u, melted the middle of the stack at 5000 K, held it at 3200 K for 4.5 ps, cooled it to 1400 K in 9 ps and then to 100 K, and relaxed it. r²SCAN in our DFT code at 500 eV (PAW, Γ point, dipole correction) then relaxed it for up to 12 steps, towards 0.12 eV/Å. Atoms tagged 0 stayed where the potentials put them, and those tagged 2 moved as one body. The undoped stacks' and crystalline oxides' values were calculated beforehand in our DFT code, with the same PAW files. A threshold shift is the vacuum step of a blank, which is the same stack with a layer of HfO₂, less this stack's. The learned potential is poor for open 4f shells, so it melted Lu in place of Tm, and only the DFT relaxation tells the two apart. There Tm is trivalent, with its 4f electrons held in the core, so their levels are left out of the gap. In trials with C alone, no chain of bonds joined the silica to the hafnia in 12 of 16 cells. The shift of such a cell is that of two separate faces with the oxide between them, and not of a bonded gate stack. About half of the carbon was free CO₂.", "check_against_measurements": "This method missed its check: for six elements, differences between mean shifts were 0.32 V off, where 0.25 was allowed and predicting no change gives 0.44. That supports a large change's direction, and not its size. The other quantities are unchecked. No measured shift was compared for C. No measured shift was compared for Tm.", "limits": "There is no silicon channel, gate metal or fixed charge, and the layer was put at the interface by hand. The potentials have no explicit long-range electrostatics. PET-MAD's energies favour large dipoles more than r²SCAN's do, so it probably exaggerates differences between layers. The slab's free faces can set its gap. The melt's height is fixed by an assumed volume for each oxide, which the added thickness mostly repeats.", "note": "This is one small glass. Its step scatters from glass to glass by 0.6 to 1.2 V, depending on the layer, so only the mean of many is a prediction. A state's shares are as our DFT code divides it among the atoms, and another division would give other shares.", "caution": "Some of these results are doubtful; see the notes after them.", "zero_of_the_shifts": "The blank only adds HfO₂ to HfO₂, which should shift nothing, yet its vacuum step lies 0.26 ± 0.05 V from that of the stack with no layer, for an unknown cause. So the zero of these shifts is unsure by about that much, and those from the blank were mostly more negative than the measured ones.", "threshold_shift_of_all_cells_V": {"mean": -0.318, "standard_error": 0.092, "cells": 124, "mean_from_the_stack_with_no_layer": -0.047}, "r2SCAN": {"vacuum_step_hafnia_less_silica_eV": -0.047, "slab_gap_eV": 4.096, "highest_filled_state_shares": {"Si": 0.0, "O": 0.94, "Hf": 0.06, "Tm": 0.0, "C": 0.0}, "lowest_empty_state_shares": {"Si": 0.08, "O": 0.57, "Hf": 0.28, "Tm": 0.06, "C": 0.01}, "threshold_shift_V": -2.095, "largest_force_left_eV_per_angstrom": 0.735, "dopants": {"C": {"effective_coordination_number": 2.75, "oxygen_bond_angstrom": 1.271, "share_of_its_oxygens_on_Si": 0.17, "share_of_its_oxygens_on_Hf": 0.33}, "Tm": {"effective_coordination_number": 5.56, "oxygen_bond_angstrom": 2.239, "share_of_its_oxygens_on_Si": 0.36, "share_of_its_oxygens_on_Hf": 0.52}}, "Si_O_Si_bridges": 43, "oxygens_on_one_Si": 10, "O_O_bonds": 0}, "structure_from_the_learned_potentials": {"cell_angstrom": [10.5, 10.5, 30.0], "elements": "Si Si O O O Si O Si Si O O Si O O Si O O O O O O Si O O Si Si Si Si O O O Si O O O O Si O Si O O O O O Si O O O Si O O Si O Si O O Si O O O Si O Si O O O O O Si O Si O Hf O Hf O O O O O O O O O Hf Hf Hf Hf O O O O O O O Hf Hf Hf O O O O O Hf Hf O O O O Hf O Hf O O O Hf O Hf Hf O Hf O O Hf O O O O Hf Hf Hf O Hf O O O O O Hf O Hf O O O O Tm O C O Tm O C O O O O Tm O O Tm O O Tm Tm O", "tags": "110100111011100001001011010000100110001000000011011111000101111100111011111111111121212121222112112221222221222212122122121212212121112121111222111111111111111111111", "positions_angstrom": [[10.214, 2.561, 13.222], [5.79, 7.651, 9.889], [6.332, 1.3, 5.484], [2.984, 5.136, 10.566], [5.314, 8.679, 8.691], [4.929, 1.329, 6.337], [3.208, 0.546, 12.499], [7.301, 4.063, 10.655], [0.804, 7.878, 11.6], [9.841, 3.925, 7.211], [8.176, 5.115, 11.578], [7.571, 1.402, 12.378], [9.785, 0.689, 9.84], [1.359, 10.039, 5.73], [8.41, 9.022, 7.678], [3.289, 8.158, 5.911], [5.456, 6.79, 6.707], [7.367, 2.598, 11.325], [3.045, 9.826, 7.923], [9.927, 9.384, 7.249], [4.223, 7.277, 10.452], [8.284, 3.799, 7.672], [3.829, 2.592, 10.626], [1.979, 8.549, 12.497], [10.483, 0.13, 6.376], [9.338, 5.508, 12.64], [7.74, 1.018, 6.258], [6.879, 6.454, 7.401], [4.402, 2.863, 6.418], [0.426, 1.409, 7.246], [1.816, 0.414, 16.326], [3.821, 6.833, 6.69], [3.861, 0.31, 5.647], [4.603, 1.406, 15.442], [4.875, 1.922, 18.16], [8.003, 7.577, 7.073], [0.567, 2.962, 7.637], [3.082, 6.84, 8.168], [0.455, 1.706, 10.257], [7.867, 2.301, 7.245], [8.279, 9.181, 9.27], [9.19, 0.723, 5.504], [6.716, 6.516, 9.021], [3.444, 5.372, 6.063], [4.472, 10.071, 8.697], [1.948, 3.514, 7.063], [10.297, 9.894, 14.068], [4.25, 10.454, 10.283], [2.856, 9.693, 6.293], [0.797, 1.986, 14.24], [5.703, 4.426, 10.541], [2.896, 6.596, 9.773], [6.22, 8.292, 11.277], [4.797, 2.508, 16.656], [8.104, 3.951, 9.264], [0.556, 2.949, 9.255], [3.469, 4.04, 7.013], [10.131, 8.92, 11.169], [7.447, 10.14, 7.04], [8.515, 6.052, 14.011], [5.619, 0.473, 14.564], [1.526, 7.294, 10.249], [4.155, 4.093, 10.097], [0.178, 2.319, 11.71], [3.98, 4.497, 8.518], [5.157, 0.792, 7.871], [1.852, 0.913, 10.259], [8.046, 0.036, 11.638], [3.268, 1.102, 11.002], [7.414, 4.981, 6.977], [9.043, 9.908, 10.509], [10.448, 6.585, 12.23], [7.582, 3.613, 20.455], [3.539, 7.198, 14.595], [9.066, 9.496, 18.447], [2.466, 2.505, 20.891], [2.571, 7.604, 20.783], [3.389, 4.858, 19.445], [6.318, 3.102, 16.311], [4.224, 9.526, 17.606], [4.706, 7.266, 18.748], [9.327, 0.451, 16.847], [2.451, 9.5, 24.508], [5.936, 7.889, 20.878], [2.449, 2.816, 22.982], [2.609, 4.878, 17.643], [5.948, 8.065, 22.988], [7.676, 6.841, 20.395], [4.199, 6.662, 22.502], [7.873, 2.997, 18.626], [9.45, 9.496, 24.512], [7.698, 9.184, 22.695], [2.448, 1.44, 24.455], [0.721, 8.394, 18.485], [8.971, 5.673, 16.952], [4.201, 0.151, 24.08], [0.677, 1.586, 20.28], [8.806, 9.71, 15.197], [2.449, 6.691, 24.457], [0.699, 9.184, 22.692], [0.702, 6.663, 22.501], [7.003, 0.329, 15.477], [0.699, 3.934, 22.689], [5.949, 2.817, 22.982], [7.7, 0.15, 24.081], [2.447, 4.249, 24.509], [7.697, 6.664, 22.502], [9.019, 2.931, 16.303], [4.198, 1.413, 22.498], [7.7, 5.4, 24.081], [0.702, 1.412, 22.497], [9.449, 2.816, 22.982], [7.254, 0.004, 18.356], [5.95, 4.245, 24.511], [7.618, 8.082, 18.833], [4.199, 5.4, 24.083], [7.7, 1.412, 22.498], [2.345, 9.767, 17.838], [0.7, 5.4, 24.08], [9.45, 6.687, 24.455], [7.614, 1.634, 17.192], [4.2, 3.934, 22.694], [10.01, 0.066, 19.746], [9.449, 8.066, 22.986], [4.934, 10.337, 20.233], [4.202, 9.186, 22.691], [9.449, 1.436, 24.451], [0.923, 4.372, 16.685], [2.45, 8.067, 22.985], [4.194, 1.607, 20.167], [0.7, 0.151, 24.078], [9.476, 2.783, 20.861], [5.648, 9.06, 18.967], [6.279, 5.294, 20.404], [5.949, 9.494, 24.516], [0.841, 5.796, 18.77], [9.45, 4.247, 24.509], [0.602, 2.555, 18.544], [4.418, 6.289, 20.367], [2.343, 0.508, 19.335], [0.771, 7.14, 20.235], [5.95, 1.434, 24.449], [7.7, 3.934, 22.692], [5.946, 6.686, 24.457], [4.883, 9.633, 14.116], [0.249, 6.88, 16.857], [9.302, 8.419, 16.567], [7.539, 6.981, 14.393], [8.833, 5.248, 19.986], [7.839, 4.575, 15.688], [3.652, 3.623, 16.553], [2.749, 7.399, 15.487], [8.735, 1.864, 13.44], [6.615, 6.456, 15.018], [9.48, 7.872, 20.806], [1.86, 8.372, 15.579], [1.812, 10.308, 14.179], [5.848, 2.67, 20.842], [2.602, 6.594, 16.568], [9.782, 4.222, 18.327], [6.197, 1.199, 13.191], [7.764, 8.18, 14.132], [4.29, 8.898, 12.266], [0.57, 2.182, 16.408], [9.956, 4.187, 13.366]]}, "structure_after_r2SCAN": {"cell_angstrom": [10.5, 10.5, 30.0], "elements": "Si Si O O O Si O Si Si O O Si O O Si O O O O O O Si O O Si Si Si Si O O O Si O O O O Si O Si O O O O O Si O O O Si O O Si O Si O O Si O O O Si O Si O O O O O Si O Si O Hf O Hf O O O O O O O O O Hf Hf Hf Hf O O O O O O O Hf Hf Hf O O O O O Hf Hf O O O O Hf O Hf O O O Hf O Hf Hf O Hf O O Hf O O O O Hf Hf Hf O Hf O O O O O Hf O Hf O O O O Tm O C O Tm O C O O O O Tm O O Tm O O Tm Tm O", "tags": "110100111011100001001011010000100110001000000011011111000101111100111011111111111121212121222112112221222221222212122122121212212121112121111222111111111111111111111", "positions_angstrom": [[10.138, 2.677, 13.209], [5.792, 7.643, 9.889], [6.332, 1.3, 5.484], [2.99, 5.122, 10.568], [5.314, 8.679, 8.691], [4.929, 1.329, 6.337], [3.385, 0.533, 12.544], [7.305, 4.087, 10.643], [0.848, 7.867, 11.55], [9.841, 3.925, 7.211], [8.174, 5.226, 11.433], [7.617, 1.394, 12.353], [9.838, 0.688, 9.857], [1.359, 10.039, 5.73], [8.41, 9.022, 7.678], [3.289, 8.158, 5.911], [5.456, 6.79, 6.707], [7.437, 2.672, 11.396], [3.045, 9.826, 7.923], [9.927, 9.384, 7.249], [4.243, 7.242, 10.436], [8.284, 3.799, 7.672], [3.865, 2.582, 10.622], [2.052, 8.517, 12.403], [10.483, 0.13, 6.376], [9.25, 5.638, 12.552], [7.74, 1.018, 6.258], [6.879, 6.454, 7.401], [4.402, 2.863, 6.418], [0.426, 1.409, 7.246], [2.036, 0.514, 16.154], [3.821, 6.833, 6.69], [3.861, 0.31, 5.647], [4.798, 1.52, 15.294], [5.675, 2.062, 17.853], [8.003, 7.577, 7.073], [0.567, 2.962, 7.637], [3.082, 6.84, 8.168], [0.418, 1.782, 10.331], [7.867, 2.301, 7.245], [8.279, 9.181, 9.27], [9.19, 0.723, 5.504], [6.716, 6.516, 9.021], [3.444, 5.372, 6.063], [4.472, 10.071, 8.697], [1.948, 3.514, 7.063], [10.499, 10.05, 13.762], [4.22, 10.472, 10.242], [2.856, 9.693, 6.293], [0.892, 2.197, 14.058], [5.707, 4.423, 10.534], [2.908, 6.578, 9.769], [6.249, 8.221, 11.294], [5.167, 2.646, 16.413], [8.104, 3.951, 9.264], [0.556, 2.949, 9.255], [3.469, 4.04, 7.013], [10.143, 8.87, 11.122], [7.447, 10.14, 7.04], [8.312, 6.307, 13.723], [5.771, 0.459, 14.544], [1.519, 7.259, 10.189], [4.161, 4.083, 10.102], [-0.055, 2.584, 11.642], [3.98, 4.497, 8.518], [5.157, 0.792, 7.871], [1.806, 1.006, 10.531], [8.076, 0.045, 11.588], [3.328, 1.095, 11.06], [7.414, 4.981, 6.977], [9.084, 9.9, 10.493], [10.512, 6.562, 12.211], [8.087, 3.948, 20.216], [3.899, 7.144, 14.158], [9.587, 9.802, 18.158], [3.051, 2.838, 20.626], [3.077, 7.859, 20.466], [3.821, 5.186, 19.168], [6.6, 3.324, 15.921], [4.624, 9.761, 17.396], [5.318, 7.517, 18.459], [9.611, 0.758, 16.579], [3.0, 9.752, 24.216], [6.48, 8.189, 20.59], [2.998, 3.068, 22.69], [2.827, 4.897, 17.461], [6.498, 8.317, 22.696], [8.201, 7.15, 20.1], [4.749, 6.913, 22.21], [8.265, 3.31, 18.39], [10.0, 9.748, 24.22], [8.248, 9.435, 22.403], [2.998, 1.692, 24.163], [1.253, 8.599, 18.222], [9.361, 5.963, 16.611], [4.751, 0.402, 23.788], [1.264, 2.034, 19.976], [9.081, 10.002, 15.01], [2.999, 6.942, 24.165], [1.249, 9.435, 22.4], [1.252, 6.914, 22.209], [7.17, 0.425, 15.431], [1.248, 4.185, 22.397], [6.499, 3.068, 22.69], [8.25, 0.401, 23.789], [2.996, 4.5, 24.217], [8.247, 6.915, 22.21], [9.369, 3.187, 16.166], [4.748, 1.664, 22.206], [8.249, 5.652, 23.789], [1.251, 1.663, 22.204], [9.999, 3.068, 22.69], [7.773, 0.278, 18.277], [6.5, 4.496, 24.219], [8.16, 8.341, 18.515], [4.748, 5.652, 23.791], [8.25, 1.664, 22.206], [2.771, 10.045, 17.725], [1.25, 5.651, 23.788], [9.999, 6.938, 24.163], [7.844, 1.901, 17.058], [4.749, 4.186, 22.402], [10.752, 0.498, 19.198], [9.999, 8.318, 22.694], [5.41, 10.561, 19.978], [4.752, 9.438, 22.399], [9.999, 1.688, 24.159], [1.202, 4.715, 16.219], [3.0, 8.318, 22.693], [4.76, 1.843, 19.963], [1.25, 0.402, 23.786], [10.023, 3.08, 20.539], [6.165, 9.322, 18.693], [6.794, 5.589, 20.135], [6.498, 9.746, 24.224], [1.245, 6.027, 18.452], [10.0, 4.498, 24.217], [1.41, 3.196, 18.284], [4.927, 6.56, 20.053], [2.947, 0.918, 19.069], [1.275, 7.346, 19.954], [6.5, 1.686, 24.157], [8.25, 4.186, 22.4], [6.496, 6.937, 24.165], [4.991, 9.608, 14.213], [0.69, 7.087, 16.535], [9.813, 8.742, 16.313], [7.633, 7.327, 14.44], [9.358, 5.554, 19.719], [8.194, 4.784, 15.408], [3.851, 3.538, 16.512], [3.184, 7.332, 15.152], [8.773, 1.779, 13.477], [6.922, 6.879, 15.324], [10.023, 8.19, 20.5], [2.284, 8.293, 15.247], [2.003, 10.326, 14.075], [6.393, 2.937, 20.563], [3.207, 6.565, 16.213], [10.129, 4.509, 17.981], [6.242, 1.115, 13.102], [7.914, 8.494, 14.092], [4.388, 8.676, 12.448], [0.943, 2.431, 16.195], [9.63, 4.275, 13.438]]}, "notes_on_the_results": {"known_limit": "Where our DFT code holds a lanthanide's 4f shell in the core, it uses pslibrary's PAW files with an added f projector. That projector was set by agreement with VASP, so a repeat in VASP isn't wholly independent. "}, "run_times": ["melt and quench of 2 cells with the learned potential PET-MAD, 64 runs (165 atoms): 2,733 to 6,020 s each on 4 vCPUs (AMD EPYC).", "r²SCAN relaxation in our DFT code, 126 runs (165 atoms): 150 to 1,183 s each on 16 vCPUs (AMD EPYC, Intel Xeon).", "HSE06 single point in our DFT code, 4 runs (165 atoms): 540 to 1,807 s each on 16 vCPUs (AMD EPYC, Intel Xeon)."]}